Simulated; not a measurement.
{"formula": "Sr2HgO2Br2", "space_group": "C2/m", "property": "orbital make-up of the electronic states", "method": {"name": "r²SCAN, with Löwdin's projections of the states", "program": "our DFT code", "known_error": "In our tests on 61 crystals, our DFT code and VASP agreed within 0.05 eV on a centre and 1 point on a share nine times in ten, but another choice of orbitals often changes a share by 10 to 60% of itself, and typically moves a centre by 0.1 eV, or by 0.3 for an early metal's d and 0.7 for a metal's p."}, "notes": ["Our DFT code projects the states on free atoms' orbitals, made orthogonal by Löwdin's method, and our own script averages over energy, so counts and shares are approximate.", "A shell's centre is the mean energy of the middle 80% of its filled states, over all its element's atoms, and its marks are the means around their 10% and 90% points. Its count includes its share of the bonds, so a formally empty shell has one too.", "What a shell has below the lowest energy that is counted, as in the 2s bands of N, O and F, is left out, so its count can be short.", "Energies are from the valence-band top, and states are counted down to −12 eV, or −17 for Hg 5d. A shell may have gaps between its marks, so its centre is a mean and needn't be a level. Weight in a distant band can pull a mark far out, and the centre too.", "The shares of the highest filled and the lowest empty state are means over any states that are degenerate with them. Those within 0.3 eV can differ, since a flatter band nearby can outweigh that state.", "The empty d shell of Sr is projected on for the shares, and not for the counts.", "The d shell of Sr is wide enough to take in part of the neighbours' states, so its weight in the filled states can be too high.", "These states are calculated without spin–orbit coupling, which would split Br 4p and Hg 5d.", "The remaining notes are on the crystal's structure and ground state.", "The gap in r²SCAN is typically 20 to 30% too narrow, by our tests."], "caution": "Some of these results are doubtful; see the notes after them.", "values": {"filled_shells": {"Hg 5d": {"electrons_per_atom": 9.7, "centre_eV": -5.3, "lower_mark_eV": -5.8, "upper_mark_eV": -3.5}, "O 2p": {"electrons_per_atom": 5.3, "centre_eV": -1.14, "lower_mark_eV": -3.9, "upper_mark_eV": -0.1}, "Br 4p": {"electrons_per_atom": 5.7, "centre_eV": -1.37, "lower_mark_eV": -2.6, "upper_mark_eV": -0.4}}, "shares_within_0.3_eV_of_the_valence_band_top_percent": {"O 2p": 64, "Br 4p": 21, "Hg 5d": 8, "Sr 4d": 4, "the rest": 4}, "shares_within_0.3_eV_of_the_conduction_band_bottom_percent": {"O 2p": 21, "Hg 5d": 9, "Br 4p": 2, "Sr 4d": 1, "the rest": 68}, "shares_of_the_highest_filled_state_percent": {"O 2p": 54, "Br 4p": 31, "Hg 5d": 8, "Sr 4d": 2, "the rest": 6}, "shares_of_the_lowest_empty_state_percent": {"O 2p": 19, "Hg 5d": 9, "the rest": 71}}, "structure": {"cell": {"a": 11.963, "b": 4.047, "c": 8.116, "beta": 122.84}, "sites": [["Sr", "4i", 0.1918, 0, 0.7652], ["Hg", "2a", 0, 0, 0], ["O", "4i", 0.1872, 0, 0.0669], ["Br", "4i", 0.4196, 0, 0.6265]], "relaxed_in": "r²SCAN", "starting_structure": "a calculated one from the Alexandria database"}, "ground_state": {"method": "r²SCAN", "program": "our DFT code", "energy_above_hull_meV_per_atom": 0, "magnetic_order": "none"}, "notes_on_the_results": {"notes": ["The rest of the states lies in shells that aren't named, such as most elements' outer s, or in no orbital, as between the atoms. At the conduction-band bottom it is so large that the named shells are a poor description. Most metals' empty p shells aren't projected on, so their neighbours' counts and shares take in part of that weight."]}, "run_times": {"this_property": ["Our DFT code, r²SCAN single point with density of states, 2 runs (7 atoms, 7×7×7 k-mesh, 15×15×15 k-mesh for the density of states): 26 to 45 s each on 16 vCPUs.", "Of these, the runs added for the analysis of the shells (methods run: r²SCAN) used 6.9 vCPU-minutes.", "Of these, the runs added for the analysis of the band edges (methods run: r²SCAN) used 12 vCPU-minutes.", "A calculation may also rest on runs that weren't added for it."]}}